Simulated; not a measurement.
{"formula": "Tb2FeSi2", "space_group": "C2/m", "property": "magnetic ground state among collinear orders", "method": {"name": "r²SCAN", "program": "our DFT code", "known_error": "On metals of V to Ni other than oxides and halides in our tests, it told rightly whether a magnet has a net moment or is an antiferromagnet in 82 of 96, made strong magnets' net moments 14% too large on average, and gave moments to 13 of 22 that have no magnetic order. Its competing phases and elements may have used one too. Put on one zero, their energies agreed within 0.13 meV per atom in nine of ten, but about one magnetic run in fifty ended in another state."}, "notes": ["The moments are spins alone, and a site's is that within a sphere whose radius is about 0.4 of its atom's shortest bond.", "A label such as Tb1 counts that element's sites, in the structure's order.", "Tb is calculated as trivalent, with its 4f electrons held in the core, so their moment and levels are left out. Its PAW file is pslibrary's, regenerated with an added f projector that was set by agreement with VASP.", "r²SCAN puts the magnetic metals Cr, Fe and Co too low in energy beside many of their compounds, so one that has been made can seem unstable, most of all where that element is among its competing phases.", "r²SCAN can give a metal moments that are too large, or that the real one lacks, and can choose the wrong order."], "caution": "Some of these results are doubtful; see the notes after them.", "structure": {"cell": {"a": 10.576, "b": 4.18, "c": 10.085, "beta": 118.67}, "sites": [["Tb", "4i", -0.0013, 0, 0.1728], ["Tb", "4i", 0.1889, 0, 0.6077], ["Fe", "4i", 0.2743, 0, 0.1316], ["Si", "4i", 0.3498, 0, 0.936], ["Si", "4i", 0.4948, 0, 0.6207]], "relaxed_in": "r²SCAN", "starting_structure": "a measured one from the Crystallography Open Database"}, "values": {"magnetic_order_without_4f_moments": "antiferromagnetic", "kind_of_order_is_decided_in_this_method": true, "net_moment_without_4f_moments_μB_per_formula_unit": 0.0, "site_moments_without_4f_moments_μB": {"Tb1": [0.05, -0.05], "Fe": [2.43, -2.43]}, "list_of_orders": [{"order": "the ground state's order (spins opposed in half of the Fe–Fe pairs at 3.28 Å, none at 5.11 Å, all at 6.49 Å and all at 6.59 Å)", "energy_meV_per_magnetic_atom": -44}, {"order": "spins opposed in half of the Fe–Fe pairs at 3.28 Å, none at 5.11 Å, all at 6.49 Å and 2/3 at 6.59 Å", "energy_meV_per_magnetic_atom": -41}, {"order": "spins opposed in half of the Fe–Fe pairs at 3.28 Å, none at 5.11 Å, none at 6.49 Å and 2/3 at 6.59 Å", "energy_meV_per_magnetic_atom": -23}, {"order": "spins opposed in half of the Fe–Fe pairs at 3.28 Å, all at 5.11 Å, none at 6.49 Å and 1/3 at 6.59 Å", "energy_meV_per_magnetic_atom": -21}, {"order": "spins opposed in all of the Fe–Fe pairs at 3.28 Å, all at 5.11 Å, all at 6.49 Å and 2/3 at 6.59 Å", "energy_meV_per_magnetic_atom": -10.7}, {"order": "parallel spins", "energy_meV_per_magnetic_atom": 0}]}, "ground_state": {"method": "r²SCAN", "program": "our DFT code", "energy_above_hull_meV_per_atom": 28}, "notes_on_the_results": {"notes": ["By their coarse meshes of k-points, the list's energies can be several meV off.", "Spins are opposed in half of the Fe–Fe pairs at 3.22 Å and in all at 4.18 Å. The spins form alternating (1 1 −2) layers, 3.2 Å apart.", "This is the lowest state found from 14 collinear starts. The list's distances and energies, per Fe, are from rougher runs with fewer k-points, on the structure relaxed from parallel spins. With the two compared states relaxed and with the full k-points, this state lies 75 meV per Fe below parallel spins. The list leaves out further states, from −1.6 up.", "In its magnetic order, a distortion shifts atoms by up to 0.03 Å, which is averaged out in the structure that is given."]}}